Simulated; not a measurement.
{"material": "amorphous Ta₈₀Hf₂₀ oxide", "nominal_atomic_percent": {"Hf": 5.88, "O": 70.59, "Ta": 23.53}, "how_its_cells_were_made": "The learned potential PET-MAD-S 1.6 cooled 6 melts of about 102 atoms (starting temperature 4200 to 4500 K) at 92 to 98 K/ps, with its pressure corrected to DFT's, to 45% of their starting temperature, and then to 300 K in a few ps. VASP, in r²SCAN+rVV10 without spin, then relaxed each glass's atoms and volume at 0 K. Springs kept the hot anions from pairing. So fast a quench leaves more disorder than a real glass has, and the composition may really crystallise or unmix.", "cell": "Number 6 of 6. One cell's values scatter about the glass's.", "atoms_in_the_cell": {"Hf": 6, "O": 72, "Ta": 24}, "structure": {"method": "A learned potential's quench, last relaxed in r²SCAN+rVV10 by our DFT code.", "cubic_cell_side_angstrom": 10.956, "positions_angstrom": {"Hf": [[4.77, 3.28, 7.36], [5.35, 10.13, 6.96], [1.4, 6.22, 3.01], [3.36, 7.08, 6.54], [3.36, 5.57, 9.35], [8.72, 9.78, 8.22]], "O": [[5.03, 6.35, 5.37], [9.34, 4.47, 5.79], [6.71, 3.48, 0.74], [7.12, 0.05, 7.45], [1.14, 5.02, 1.3], [2.59, 6.1, 4.81], [0.97, 9.14, 1.2], [8.64, 4.5, 2.76], [10.17, 8.57, 9.01], [3.43, 10.64, 7.1], [4.51, 3.47, 5.17], [5.27, 5.33, 2.77], [1.94, 9.47, 9.66], [5.5, 8.08, 2.99], [0.86, 8.25, 3.63], [9.47, 10.03, 6.35], [9.4, 8.45, 0.72], [10.25, 6.74, 2.51], [3.39, 2.07, 3.24], [8.96, 0.87, 9.01], [5.57, 8.08, 0.23], [10.65, 3.27, 9.06], [1.07, 6.44, 9.93], [3.01, 7.37, 8.55], [7.74, 8.26, 7.4], [9.18, 2.11, 3.69], [7.54, 6.67, 9.95], [7.8, 10.87, 4.27], [1.1, 7.22, 7.0], [0.15, 0.22, 10.72], [9.55, 5.09, 10.51], [2.76, 0.79, 10.0], [10.26, 7.61, 5.46], [3.81, 9.93, 0.78], [0.22, 5.17, 4.39], [3.08, 7.1, 2.23], [7.42, 9.52, 9.89], [7.28, 6.66, 1.62], [5.27, 10.88, 3.23], [0.98, 4.77, 6.97], [6.96, 9.71, 1.42], [1.87, 0.98, 1.71], [1.96, 4.11, 9.33], [3.79, 5.13, 7.34], [0.52, 2.55, 5.85], [2.94, 2.31, 7.57], [10.04, 10.5, 3.03], [1.03, 9.63, 7.46], [4.9, 4.14, 9.29], [6.5, 2.41, 3.22], [2.66, 8.7, 5.51], [2.74, 4.48, 3.01], [0.5, 10.71, 5.0], [4.2, 5.87, 0.13], [5.04, 10.11, 9.05], [0.61, 2.97, 3.1], [6.29, 9.04, 5.29], [0.66, 2.82, 0.35], [6.95, 5.71, 7.5], [8.44, 8.45, 3.23], [9.68, 6.02, 7.92], [7.66, 6.47, 4.8], [0.63, 1.21, 8.17], [8.96, 1.68, 6.26], [3.71, 3.0, 0.62], [5.72, 0.98, 0.23], [8.02, 3.44, 8.87], [9.0, 2.01, 0.79], [5.11, 0.93, 5.79], [5.75, 1.98, 8.73], [5.06, 8.06, 7.18], [6.62, 3.06, 6.56]], "Ta": [[10.58, 5.91, 6.21], [8.26, 5.32, 8.87], [7.61, 1.95, 7.64], [10.44, 8.86, 2.34], [6.64, 7.21, 6.31], [2.17, 0.07, 8.34], [2.04, 10.58, 0.49], [7.65, 8.12, 0.2], [5.3, 2.76, 10.65], [4.13, 5.04, 4.25], [1.19, 3.04, 7.71], [7.97, 2.89, 2.15], [4.97, 1.59, 4.06], [0.83, 8.98, 5.56], [0.4, 4.68, 10.53], [10.38, 3.35, 4.6], [9.48, 0.3, 4.92], [4.8, 6.85, 1.63], [6.62, 9.54, 3.38], [5.47, 10.08, 10.81], [10.18, 1.69, 10.26], [8.43, 6.51, 3.08], [2.06, 2.91, 1.93], [0.99, 8.03, 8.8]]}}, "density": {"method": "The volume that VASP's r²SCAN+rVV10 gave after the learned potential's quench.", "known_error": "It was 4% from the measured density (root mean square) in 45 oxide glasses and dense films.", "g_per_cm3": 8.29}, "thermal_conductivity": {"method": "Calculated by the harmonic theory of Allen and Feldman, in r²SCAN+rVV10 without spin, by our plane-wave PAW DFT code. That relaxed the cell's atoms again at its volume, to 0.003 eV/Å, and found its force constants by perturbation theory, at 500 eV and Γ. They were interpolated to 4×4×4 wavevectors, with the long-ranged forces of the Born charges. A mode's diffusivity sums its couplings to the others by the heat flux, and we gave that sum's delta function a Gaussian's standard deviation of 1.1 meV, which is four spacings of the lower half of the modes. The modes have Bose–Einstein statistics, and the structure is frozen at every temperature. Anharmonicity, the long free paths of sound waves, any electrons' heat and a film's interfaces are left out.", "known_error": "It usually reads low, and it failed its check on films. For about 55 bulk oxide glasses at room temperature, it gave a median 0.8 of the measured value, and 0.65 to 1.1 for eight in ten. About a quarter of those were measured as diffusivities, which we multiplied by our own heat capacities. For 19 oxide and nitride films the median was 0.8 too, but that range was 0.5 to 1.6, and it predicted the changes between one laboratory's films no better than assuming none. In–Zn and In–Ga–Zn oxides read 0.45 to 0.75, and no oxide of Hf or Zr could be checked. Other temperatures are nearly unchecked, and the cold values can be much lower still, as Si₃N₄'s was at 100 K.", "cautions": ["Some of these results are doubtful; see the notes after them."], "at_300_k_w_per_m_k": 0.755, "along_x_y_and_z_at_300_k_w_per_m_k": [0.709, 0.735, 0.822], "by_temperature_w_per_m_k": {"100 K": 0.389, "150 K": 0.527, "200 K": 0.627, "250 K": 0.701, "300 K": 0.755, "400 K": 0.827, "500 K": 0.869, "600 K": 0.895}, "notes_on_the_results": {"cautions": ["In this cell, some interpolated modes away from Γ are imaginary, and are left out."]}}, "dielectric_response": {"method": "Perturbation theory in r²SCAN+rVV10 by our DFT code, on a shifted 2×2×2 mesh, with the ions' part from the harmonic modes at Γ. One soft mode can dominate that part in a cell.", "known_error": "These weren't themselves checked against measurements. In 356 oxide cells both constants were a median 2% above those of a method in VASP, whose static constant erred by about 25% against measured oxides. That one was 1.6 to 1.8 times too high for five of nine films with much La or Zr, and only 0.4 to 0.6 of the four highest measured constants, those of Nb₂O₅, SrTa₂O₆, LaLuO₃ and a bismuth borate.", "electronic_dielectric_constant": 4.56, "static_dielectric_constant": 24.4, "mean_born_charges_e": {"Hf": 5.45, "O": -2.55, "Ta": 6.29}}, "run_times": ["r²SCAN+rVV10 relaxation, perturbation theory with a field and Allen–Feldman sums in our DFT code (102 atoms): 676 s on 16 vCPUs (AMD EPYC)."]}